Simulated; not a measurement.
{"formula": "Pd15Sn4Te", "space_group": "P4/mmm", "property": "Bader charges", "method": {"name": "r²SCAN, with Bader's analysis of the density", "program": "our DFT code", "known_error": "In our tests on over 100 crystals, our DFT code's and VASP's mean charges of an element differed by 0.01 e in the median, and by about 0.3 e at most, in perchlorates, where our DFT code's match a calculation with all the electrons."}, "notes": ["Sites are numbered by element in the order of the structure's list, and are given only where an element's atoms differ by 0.05 e or more.", "A Bader charge is not an oxidation state: in a salt it's usually smaller, and in an alloy it also counts how the atoms share the space.", "Our own script averages the atoms' charges, and gives any maximum of the density on a bond between two like atoms of a non-metal or metalloid to those atoms.", "Electrons between the atoms, as in an electride, count as an atom's unless the density has a maximum there.", "The values leave out spin–orbit coupling."], "values": {"mean_charges_e": {"Pd": -0.25, "Sn": 0.87, "Te": 0.3}, "charges_of_unlike_sites_e": {"Pd1": -0.11, "Pd2": -0.3, "Pd3": -0.27, "Pd4": -0.29, "Pd5": -0.2, "Pd6": -0.29}, "mean_basin_volumes_Å3": {"Pd": 16.1, "Sn": 15.6, "Te": 19.2}}, "structure": {"cell": {"a": 4.018, "c": 20.038}, "sites": [["Pd", "1a", 0, 0, 0], ["Pd", "2e", 0, 0.5, 0.5], ["Pd", "2g", 0, 0, 0.2009], ["Pd", "2g", 0, 0, 0.4002], ["Pd", "4i", 0, 0.5, 0.1032], ["Pd", "4i", 0, 0.5, 0.3008], ["Sn", "2h", 0.5, 0.5, 0.2029], ["Sn", "2h", 0.5, 0.5, 0.4011], ["Te", "1c", 0.5, 0.5, 0]], "relaxed_in": "r²SCAN", "starting_structure": "a calculated one from the Alexandria database"}, "ground_state": {"method": "r²SCAN", "program": "our DFT code", "energy_above_hull_meV_per_atom": 23, "magnetic_order": "none"}, "run_times": {"this_property": ["Our DFT code, r²SCAN single point with Bader charges (20 atoms, 676 k-points): 70 s on 16 vCPUs (Intel Xeon)."]}}